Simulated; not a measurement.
{"formula": "Ti5VGa3", "space_group": "P6_3/mcm", "property": "electric field gradients and quadrupole couplings", "method": {"name": "r²SCAN", "program": "dft", "known_error": "In our tests on 74 crystals, none a known magnet or with a U, 83 quadrupole couplings lay typically 10% from the measured ones, but small ones can be far off, and in four salts with nearly degenerate d orbitals Fe's Mössbauer splittings were mostly 1.6 to 3 times too large."}, "notes": ["The gradients are for atoms at rest. Vzz is the tensor's principal value of largest size. A coupling is the size of eQVzz/h, for the isotope's tabulated quadrupole moment Q (Stone, IAEA, INDC(NDS)-0833, 2021). A site's number counts its element's sites in the structure's order.", "The remaining notes are on the crystal's structure and ground state.", "r²SCAN can give a metal moments that are too large, or that the real one lacks, and can choose the wrong order."], "caution": "Some of these results are doubtful; see the notes after them.", "structure": {"cell": {"a": 7.797, "c": 5.404}, "sites": [["Ti", "4d", "1/3", "2/3", 0], ["Ti", "6g", 0.3296, 0, 0.25], ["V", "2b", 0, 0, 0], ["Ga", "6g", 0.6647, 0, 0.25]], "relaxed_in": "r²SCAN", "starting_structure": "a calculated one from the Alexandria database"}, "values": {"sites": {"Ti1": {"Vzz_1e21_V_per_m2": 0.23, "asymmetry": 0.0, "isotope": "49Ti", "quadrupole_coupling_size_MHz": 1.35, "highest_NQR_line_MHz": 0.289}, "Ti2": {"Vzz_1e21_V_per_m2": 2.09, "asymmetry": 0.83, "isotope": "49Ti", "quadrupole_coupling_size_MHz": 12.5, "highest_NQR_line_MHz": 2.49}, "V": {"Vzz_1e21_V_per_m2": -5.09, "asymmetry": 0.0, "isotope": "51V", "quadrupole_coupling_size_MHz": 6.4, "highest_NQR_line_MHz": 1.37}, "Ga": {"Vzz_1e21_V_per_m2": -1.88, "asymmetry": 0.62, "Vzz_axis": "at right angles to c", "isotope": "69Ga", "quadrupole_coupling_size_MHz": 7.77, "highest_NQR_line_MHz": 4.13}}}, "ground_state": {"method": "r²SCAN", "program": "dft", "energy_above_hull_meV_per_atom": 20, "magnetic_order": "ferrimagnetic"}, "notes_on_the_results": {"notes": ["By Löwdin's projections, Ga's p orbital along the axis of Vzz holds 0.98 electrons, and the two across it 0.94 each on average. These counts move charge from anions to cations, so they compare only between sites with like neighbours, and to about 0.03 electron. In our tests an imbalance of under 0.2 electron followed the gradient poorly.", "At Ti1, Ti2 and V, a coarser mesh of k-points may change the gradient by up to a quarter, or by 0.04 × 10²¹ V/m² where it is small.", "The gradients are those of the magnetic state, whose order, uneven filling of the orbitals or slight distortion can give a site a gradient or an asymmetry that the structure's symmetry forbids. Where it makes a site's atoms differ, the largest is given. Vzz runs from −0.01 to +0.23 at Ti1 and from −5.09 to −4.36 at V. An NQR line leaves out the hyperfine field of that order, which would split it.", "Where the asymmetry is near 1, Vzz's sign and axis say little.", "The remaining notes are on the crystal's structure and ground state.", "In its magnetic order, a distortion shifts atoms by up to 0.03 Å, which is averaged out in the structure that is given."]}, "run_times": {"this_property": ["r²SCAN single point with electric field gradients, 2 runs (18 atoms, spin-polarised): 66 s (324 k-points) and 84 s (768 k-points) on 16 vCPUs (AMD EPYC).", "r²SCAN single point (18 atoms, 324 k-points, spin-polarised): 64 s on 16 vCPUs (AMD EPYC).", "Together these used 57 vCPU-minutes."]}}